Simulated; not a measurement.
{"formula": "KMnMo2O8", "space_group": "P-1", "property": "refractive index and optical absorption", "method": {"name": "r²SCAN+U by independent particles, moved to HSE06's gap, without excitons, local fields, phonons or spin–orbit coupling", "program": "dft", "known_error": "We have no test on magnets, and in our tests on 54 other crystals with direct gaps over 1.2 eV, it missed the refractive index measured below the gap by 3% on average."}, "notes": ["In a magnet one shift for all transitions is crude, and those within an ion's own shell, which colour many such crystals, are missing.", "The onsets share the error of HSE06's gap. In our tests on 44 magnetic insulators of 3d metals, HSE06 missed the measured gap, mostly an edge of absorption, by 0.7 eV on average, and was usually too wide.", "The remaining notes are on the crystal's structure and ground state.", "In our tests on oxides, the gap in r²SCAN with a U missed measured ones by 0.5 eV on average, and was about as often too wide as too narrow.", "r²SCAN+U can choose the wrong magnetic order, or give one to a crystal that really has none."], "caution": "Some of these results are doubtful; see the notes after them.", "values": {"refractive_index_at_long_wavelengths": 1.9, "electronic_permittivity": 3.63, "refractive_index_at_589_nm": 1.96, "refractive_index_at_589_nm_by_polarisation": {"at 44° from c": 1.92, "at 35° from a": 1.96, "at 50° from b": 1.99}, "birefringence_at_long_wavelengths": 0.058, "birefringence_at_589_nm": 0.068, "abbe_number": 23, "onset_of_direct_absorption_at_1_per_μm_eV": 3.28, "onset_above_band_gap_eV": 0.1, "onset_of_direct_absorption_at_10_per_μm_eV": 4.62, "direct_absorption_at_589_nm_per_μm": 0, "efficiency_of_an_ideal_solar_cell_0.5_μm_thick_by_direct_absorption_percent": 1.3}, "structure": {"cell": {"a": 5.227, "b": 5.321, "c": 7.678, "alpha": 84.51, "beta": 87.4, "gamma": 67.42}, "sites": [["K", "1a", 0, 0, 0], ["Mn", "1b", 0, 0, 0.5], ["Mo", "2i", 0.3833, 0.3623, 0.2892], ["O", "2i", 0.2434, 0.7986, 0.6884], ["O", "2i", 0.2143, 0.2173, 0.4523], ["O", "2i", 0.267, 0.7148, 0.3129], ["O", "2i", 0.3045, 0.3201, 0.0817]], "relaxed_in": "r²SCAN+U (U = 1.7 eV on Mn and 2.7 eV on Mo)", "starting_structure": "a calculated one from the Open Quantum Materials Database"}, "ground_state": {"method": "r²SCAN+U", "program": "dft", "energy_above_hull_meV_per_atom": 1, "magnetic_order": "antiferromagnetic"}, "notes_on_the_results": {"notes": ["Every transition is moved up by 1.41 eV, which makes the least direct gap 3.26 eV, as in HSE06. The band gap in HSE06 is 3.18 eV, and without phonons nothing is absorbed between the two.", "The transition across r²SCAN+U's least direct gap is forbidden or nearly so: its Kane energy 2|p|²/m is under 0.01 eV. The first transition at that point whose mean Kane energy is 1 eV or more lies 2.91 eV higher.", "Some polarisation reaches 1 per μm at 3.26 eV, but from 3.55 to 4.28 eV none does, and only at 4.45 eV do they all. The first polarisation lies at 37° from b and the last at 23° from b, 29° apart. In between, the strongest absorption falls back to 0.00 per μm, at 3.70 eV.", "Up to 10 eV, the mean ε₂, smoothed by 0.1 eV, has peaks of 0.35 at 3.4 eV, 1.8 at 4.9 eV, 6.2 at 6.6 eV and 3.9 at 8.4 eV.", "Sunlight (AM1.5G) offers 1.1 mA/cm² above the band gap of 3.18 eV, of which a film 500 nm thick on a mirror, with no reflection at its front, absorbs 0.5 by direct transitions. With only the radiative loss of a perfect absorber with that gap, a film's efficiency would be 1.3%.", "A weaker band lies below the main absorption, and the onset at 1 per μm may be either's."]}, "run_times": {"this_property": ["HSE06 single point with band energies (24 atoms, 24 k-points, bands at 4 k-points, spin-polarised): 79 s on 16 vCPUs (Intel Xeon).", "r²SCAN+U single point with independent-particle optics (24 atoms, 112 k-points, 210 bands, k·p interpolation between the k-points, spin-polarised): 3.0 min on 16 vCPUs (Intel Xeon).", "r²SCAN+U single point with independent-particle optics (24 atoms, 112 k-points, 1 k-point for the optics, 66 empty bands, spin-polarised): 2.3 min on 16 vCPUs (Intel Xeon).", "Together these used 1.8 vCPU-hours."]}}